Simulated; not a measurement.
{"formula": "Ni6PtSb", "space_group": "Fm-3m", "property": "optical response and colour of a metal", "method": {"name": "r²SCAN", "program": "dft", "known_error": "In our tests on 21 metals, its reflectance near 633 nm missed the measured one by 4 percentage points in the median, but by 19 to 28 in copper, TiN and AuAl₂, and in an earlier test by 38 in VN."}, "notes": ["The spectrum is that of independent particles, without local fields or spin–orbit coupling. The free electrons' damping isn't calculated, but taken as 0.1 eV. The transitions between bands are smeared by 0.1 eV, and their lifetimes, which would smooth peaks and dips, are left out.", "A reflectance is a flat surface's at normal incidence, and the colour is that of its mirror reflection in daylight. They and ε are means over polarisations. The film is free-standing and has that mean ε, and the sunlight is AM1.5G. The sphere is far smaller than the wavelength, and a value for a range is a mean over photon energy.", "These are the figures of the magnetic order that is given, and can change much with that order. The plasma energy and colour can be far off if the moments are false.", "The lowest plasmon is taken as the first energy at which ε₁ rises through zero with an ε₂ under 2, or under 5 if that zero is sharp. The strongest peak of energy loss can lie far higher. Over 8 eV ε₁ often grazes zero, so the plasmon can be many eV wide, and another zero could have counted. Its energy hasn't been tested against measurement.", "The remaining notes are on the crystal's structure and ground state.", "r²SCAN can give a metal moments that are too large, or that the real one lacks, and can choose the wrong order."], "structure": {"cell": {"a": 7.323}, "sites": [["Ni", "24d", 0, 0.25, 0.25], ["Pt", "4a", 0, 0, 0], ["Sb", "4b", 0.5, 0.5, 0.5]], "relaxed_in": "r²SCAN", "starting_structure": "a calculated one, made by putting other elements into a structure from the Materials Project or the Crystallography Open Database and relaxing it with the learned potential PET-OMat"}, "values": {"unscreened_plasma_energy_of_free_electrons_eV": 3.86, "lowest_plasmon_eV": 16.35, "interband_onset_eV": null, "reflectance_percent": {"450 nm": 57, "550 nm": 65, "633 nm": 68, "650 nm": 69}, "permittivity_at_633_nm": {"ε1": -12, "ε2": 18}, "interband_ε2": {"0.5 eV": 110, "0.75 eV": 63, "1 eV": 60, "1.25 eV": 56, "1.5 eV": 36, "2 eV": 18, "3 eV": 10, "5 eV": 7.1}, "plasmonic_quality_−ε1/ε2_at_633_nm": 0.66, "colour_CIELAB": {"L*": 84, "a*": -1, "b*": 7, "C*": 7}, "sunlight_absorbed_by_an_opaque_piece_percent": 31, "daylight_through_a_10_nm_film_percent": 24, "absorption_of_a_small_sphere_in_water_um2_per_um3": {"400 to 700 nm": 18, "700 to 1350 nm": 3.0}, "mean_interband_ε2_from_800_to_2500_nm": 61}, "ground_state": {"method": "r²SCAN", "program": "dft", "energy_above_hull_meV_per_atom": 44, "magnetic_order": "ferromagnetic"}, "notes_on_the_results": {"notes": ["The mean ε₁ first rises through zero at 5.48 eV, but with an ε₂ of 6.5 that is too damped to count as a plasmon. The lowest zero that is sharp, or has little loss, is the plasmon at 16.35 eV.", "The mean ε₂ of the transitions between bands is already over 1 at 0.3 eV, the lowest energy that is looked at, so no onset is given. A clear window, in which it stays under 1 just above the plasmon, is looked for only where the plasmon lies under 5 eV.", "The absorption of a small sphere of it in water has no strong, clear peak between 0.5 and 5 eV, but rises to 62 μm² per μm³ by 5 eV. The sphere's plasmon needs ε₁ near −3.5 and a small ε₂."]}, "run_times": {"this_property": ["r²SCAN single point with independent-particle optics (8 atoms, 1,024 k-points, 140 bands, k·p interpolation between the k-points, spin-polarised): 1.7 min on 4 vCPUs (AMD EPYC)."]}}